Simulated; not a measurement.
{"formula": "Li2VCl4", "space_group": "Cmmm", "property": "magnetic ordering temperature, exchange couplings and magnons", "method": {"name": "r²SCAN+U (U = 1 eV on V) fit to collinear orders' energies, with a classical Monte Carlo", "program": "The DFT code and UppASD 6.0.2", "known_error": "On oxides and fluorides with a U it was mostly too low, and came within a quarter of the measured ordering temperature for 7 of 9 in our first test but only 1 of 11 in a second, where it gave 0.1 to 2 times the measured one, and it was far too high for a ferromagnetic iodide."}, "notes": ["The couplings are from the energies of collinear orders, with the relaxed crystal held. 16 runs were made, in cells of up to 28 atoms. The k-meshes have 24 to 48 points.", "The magnons are from linear spin-wave theory without anisotropy.", "The Curie–Weiss temperature is much rougher than an ordering temperature, and can have the wrong sign where couplings compete.", "A coupling's neighbours are the number of such pairs that an atom of its first site has, on average.", "With the same couplings, quantum spins S would have mean-field and Curie–Weiss temperatures (S + 1)/S times as large as these classical ones.", "With a U the couplings and magnons may still be too strong. Classical spins order too low, which can hide that in the temperature.", "The remaining notes are on the crystal's structure and ground state.", "In our tests on five chlorides and bromides, the gap in r²SCAN with a U was up to 1.5 eV too narrow.", "r²SCAN+U can choose the wrong magnetic order, or give one to a crystal that really has none."], "caution": "Some of these results are doubtful; see the notes after them.", "structure": {"cell": {"a": 7.277, "b": 10.356, "c": 3.606}, "sites": [["Li", "4e", 0.25, 0.25, 0], ["V", "2c", 0.5, 0, 0.5], ["Cl", "4g", 0.2621, 0, 0], ["Cl", "4j", 0, 0.2593, 0.5]], "relaxed_in": "r²SCAN+U (U = 1 eV on V)", "starting_structure": "a calculated one from the Alexandria database"}, "values": {"neel_temperature_K": null, "mean_field_temperature_K": 64, "curie_weiss_temperature_K": -68, "model_keeps_the_order": true, "magnon_bandwidth_meV": 11, "fastest_magnon_speed_km_per_s": 6.0, "slowest_magnon_speed_km_per_s": 0.67, "mean_spins_with_what_they_induce_μB": {"V": 3.0}, "chief_couplings": [{"pair": "V–V", "distance_Å": 3.61, "neighbours": 2, "spins": "opposed", "J_meV": -8.2}, {"pair": "V–V", "distance_Å": 6.33, "neighbours": 4, "spins": "parallel", "J_meV": -0.02}, {"pair": "V–V", "distance_Å": 7.21, "neighbours": 2, "spins": "parallel", "J_meV": -0.15}, {"pair": "V–V", "distance_Å": 7.28, "neighbours": 8, "spins": "opposed", "J_meV": -0.07}, {"pair": "V–V", "distance_Å": 7.28, "neighbours": 2, "spins": "parallel", "J_meV": -0.04}]}, "ground_state": {"method": "r²SCAN+U", "program": "dft", "energy_above_hull_meV_per_atom": 0, "magnetic_order": "antiferromagnetic"}, "notes_on_the_results": {"notes": ["They are fitted to E = −Σ J e·e over pairs of unit vectors, so a positive J favours parallel spins. There are 5 couplings, out to 7.3 Å, which take in those of longer bonds. The fit misses the energies by 0.01 meV per spin, where those energies span 17 meV per spin.", "All of one atom's couplings add up to: V +16.6 meV. In such a sum each counts as positive where it favours this order. In the model, parallel spins lie 17 meV per spin above this order, with the structure held.", "In the model this order is stable against every small turn, so no spiral, canting or other order lies lower.", "In a classical Monte Carlo (UppASD) it orders at 13 K, against 64 K in mean field. Its couplings of over a twentieth of the strongest join the spins only into chains. The Monte Carlo's figure then rests on what little holds the order together, and on the shape of the sample that was simulated, so it isn't given as a value. Whether and where the real crystal orders would also depend on quantum fluctuations and on the anisotropy, which is left out."]}, "run_times": {"this_property": ["r²SCAN+U single point, 14 runs (spin-polarised): from 11 s (14 atoms, 48 k-points) to 36 s (28 atoms, 24 k-points) on 4 vCPUs (Intel Xeon), summing to 5.0 min.", "r²SCAN+U single point, 2 runs (28 atoms, 24 k-points, spin-polarised): 5 to 19 s each on 16 vCPUs.", "UppASD, classical Heisenberg Monte Carlo temperature scan with the model's ground state and spin waves (2 spins and 18 couplings per cell, supercells of some thousands of spins): 18 s on 16 vCPUs (AMD EPYC).", "Together these used 31 vCPU-minutes."]}}